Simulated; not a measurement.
{"formula": "Hf2Pd", "space_group": "Fd-3m", "property": "electric field gradients and quadrupole couplings", "method": {"name": "r²SCAN", "program": "our DFT code", "known_error": "In our tests on 74 crystals, 83 quadrupole couplings of various elements lay typically 10% from the measured ones, and within 25% four times in five, though small ones can be far off."}, "notes": ["The gradients are for atoms at rest. Vzz is the tensor's principal value of largest size. A coupling is the size of eQVzz/h, for the isotope's tabulated quadrupole moment Q (Stone, IAEA, INDC(NDS)-0833, 2021). A site's number counts its element's sites in the structure's order.", "Spin–orbit coupling is left out, which can move the gradients at and beside Hf. In our tests it moved some heavy elements' by next to nothing, and Bi's in Bi₂Se₃ by over half.", "The gradient at Pd is what is left of large parts that cancel. In our repeats of gradients over 0.3 × 10²¹ V/m² that passed our other checks, our DFT code's and VASP's sizes differed by over a quarter at 3 of 36 sites of Pd and 12 of 55 of Pt.", "The remaining notes are on the crystal's structure and ground state.", "A real form can lie above another if it is made at high pressure or temperature. DFT can also misrank two forms, as r²SCAN puts rutile above anatase, and hcp Co above bcc."], "caution": "Some of these results are doubtful; see the notes after them.", "structure": {"origin_choice": 2, "cell": {"a": 12.411}, "sites": [["Hf", "16c", 0, 0, 0], ["Hf", "48f", 0.439, 0.125, 0.125], ["Pd", "32e", 0.2196, 0.2196, 0.2196]], "relaxed_in": "r²SCAN", "starting_structure": "a calculated one from the Materials Project"}, "values": {"sites": {"Hf1": {"Vzz_1e21_V_per_m2": -5.71, "asymmetry": 0.0, "Vzz_axis": "along ⟨111⟩", "isotope": "177Hf", "quadrupole_coupling_size_MHz": 465, "highest_NQR_line_MHz": 99.7}, "Hf2": {"Vzz_1e21_V_per_m2": -21.1, "asymmetry": 0.13, "Vzz_axis": "along ⟨110⟩ (towards a neighbouring Pd)", "isotope": "177Hf", "quadrupole_coupling_size_MHz": 1720, "highest_NQR_line_MHz": 368}, "Pd": {"Vzz_1e21_V_per_m2": 10.2, "asymmetry": 0.0, "isotope": "105Pd", "quadrupole_coupling_size_MHz": 163, "highest_NQR_line_MHz": 48.9}}}, "ground_state": {"method": "r²SCAN", "program": "our DFT code", "energy_above_hull_meV_per_atom": 68, "magnetic_order": "none"}, "notes_on_the_results": {"notes": ["At Pd, a coarser mesh of k-points may change the gradient by up to a quarter, or by 0.04 × 10²¹ V/m² where it is small.", "The remaining notes are on the crystal's structure and ground state.", "The crystal lies 68 meV per atom above another structure of this formula, a measured one (COD 1522586) in space group I4/mmm."]}, "run_times": {"this_property": ["Our DFT code, r²SCAN single point with electric field gradients (24 atoms, 432 k-points): 18 s on 16 vCPUs (AMD EPYC).", "Our DFT code, r²SCAN single point with electric field gradients (24 atoms, 6×6×6 k-mesh): 68 s on 4 vCPUs (Intel Xeon).", "Together these used 9.3 vCPU-minutes."]}}